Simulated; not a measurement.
{"formula": "C10H9N3O2", "space_group": "P-1", "property": "spin–orbit splittings at the band edges", "method": {"name": "r²SCAN with spin–orbit coupling", "program": "dft", "known_error": "In our tests on 11 semiconductors with no atom heavier than tellurium, r²SCAN's split-off energies were typically 5% under the measured ones (in Carrier and Wei, arXiv:cond-mat/0403409), while its gaps are usually too narrow, and its spin splittings have had only one test against measurement (Sakano et al., arXiv:1205.3005)."}, "notes": ["The bands, and so the gap, were made self-consistent with spin–orbit coupling, with no atom moved.", "The crystal has an inversion, which with time reversal keeps every level twofold, so no band's spins are split.", "Coordinates of k are in the reciprocal axes of the conventional cell."], "caution": "The crystal's structure or ground state is in some doubt; see the notes after the results.", "structure": {"cell": {"a": 4.177, "b": 8.192, "c": 13.426, "alpha": 96.28, "beta": 97.78, "gamma": 96.64}, "sites": [["C", "2i", 0.0093, 0.0658, 0.3116], ["C", "2i", 0.1008, 0.831, 0.4103], ["C", "2i", 0.1757, 0.9202, 0.3378], ["C", "2i", 0.2417, 0.5013, 0.7956], ["C", "2i", 0.2724, 0.5696, 0.8952], ["C", "2i", 0.3381, 0.1948, 0.1309], ["C", "2i", 0.3745, 0.2653, 0.2315], ["C", "2i", 0.4169, 0.5853, 0.7303], ["C", "2i", 0.4481, 0.5611, 0.6262], ["C", "2i", 0.4783, 0.7192, 0.9296], ["H", "2i", 0.086, 0.1396, 0.5443], ["H", "2i", 0.0851, 0.3858, 0.7689], ["H", "2i", 0.1335, 0.962, 0.7642], ["H", "2i", 0.1539, 0.9034, 0.6342], ["H", "2i", 0.1394, 0.509, 0.9474], ["H", "2i", 0.1828, 0.0804, 0.101], ["H", "2i", 0.2213, 0.7244, 0.4262], ["H", "2i", 0.3575, 0.8863, 0.2912], ["H", "2i", 0.3311, 0.4627, 0.5679], ["O", "2i", 0.2922, 0.0931, 0.931], ["O", "2i", 0.2951, 0.7311, 0.0846], ["N", "2i", 0.237, 0.214, 0.311], ["N", "2i", 0.3459, 0.318, 0.3969], ["N", "2i", 0.4949, 0.7901, 0.0347]], "relaxed_in": "r²SCAN+rVV10", "starting_structure": "a measured one from the Crystallography Open Database"}, "values": {"r²SCAN_gap_without_the_coupling_eV": 1.94, "r²SCAN_gap_with_the_coupling_eV": 1.94, "valence_top_at": "near k = (0.48, 0.23, −0.54)", "conduction_bottom_at": "zone-boundary point k = (0.5, 0, 0)", "valence_spin_splitting_meV": 0, "valence_spin_splitting_coefficient_α_eV_Å": 0, "conduction_spin_splitting_meV": 0, "conduction_spin_splitting_coefficient_α_eV_Å": 0}, "ground_state": {"method": "r²SCAN+rVV10", "program": "dft", "energy_above_hull_meV_per_atom": 394, "magnetic_order": "none"}, "notes_on_the_results": {"notes": ["Without the coupling, neither edge is a threefold level that lies clear of the other bands, so no split-off energy is given.", "The remaining notes are on the crystal's structure and ground state.", "Its volume ends 6% smaller than in the measured structure from which it began. The calculation leaves out thermal and zero-point expansion.", "In our tests on crystals of molecules, so narrow a gap in r²SCAN+rVV10 was typically 25 to 40% narrower than HSE06's, which may itself be too narrow."]}, "run_times": {"this_property": ["r²SCAN single point, 2 runs (48 atoms): 9 s (24 k-points) and 26 s (108 k-points) on 16 vCPUs (Intel Xeon).", "r²SCAN single point with band energies, 3 runs (48 atoms, 24 k-points): from 13 s (bands at 15 k-points) to 28 s (bands at 94 k-points) on 16 vCPUs (Intel Xeon), summing to 60 s.", "r²SCAN+SOC single point with band energies (48 atoms, 24 k-points, with a search for the band edges over many further k-points): 47 s on 16 vCPUs (Intel Xeon).", "Together these used 38 vCPU-minutes."]}}